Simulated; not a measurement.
{"formula": "KAlP2O7", "space_group": "P2_1/c", "property": "elastic stiffness", "method": {"name": "r²SCAN, from the stresses under strains of about 1% with the atoms relaxed, at 0 K", "program": "dft", "known_error": "In our tests of r²SCAN on semiconductors and insulators without moments, the bulk modulus was typically 6% from the measured one (167 crystals), and the shear modulus 4%, mostly too high (57)."}, "notes": ["The constants are the independent ones, in Voigt's notation, with x along a and y in the plane of a and b.", "The first three moduli are a polycrystal's, as Hill's means of Reuss's and Voigt's bounds, and they give the sound speeds and the Debye temperature. The hydrostatic bulk modulus is a single crystal's, in the limit of zero pressure. The minimum conductivity is Cahill's estimate of what vibrations alone would carry in the same solid fully disordered, at high temperature, and isn't the crystal's.", "An elastically stable crystal can still have unstable vibrations.", "The remaining notes are on the crystal's structure and ground state.", "The gap in r²SCAN is typically 20 to 30% too narrow, by our tests."], "values": {"bulk_modulus_GPa": 69.8, "shear_modulus_GPa": 51.4, "young_modulus_GPa": 124, "poisson_ratio": 0.2, "elastically_stable": true, "elastic_constants_GPa": {"C11": 112, "C12": 37.8, "C13": 28.3, "C22": 154, "C23": 36.6, "C33": 166, "C44": 37.0, "C55": 49.8, "C66": 67.9, "C15": -0.8, "C25": 7.3, "C35": -3.6, "C46": 0.0}, "density_g_per_cm3": 2.91, "hydrostatic_bulk_modulus_GPa": 68.7, "bulk_modulus_bounds_GPa": [68.7, 70.8], "shear_modulus_bounds_GPa": [49.9, 52.9], "universal_anisotropy_index": 0.33, "bulk_over_shear_modulus": 1.36, "young_moduli_along_x_y_z_GPa": [100, 135, 153], "linear_compressibilities_along_x_y_z_per_TPa": [6.58, 3.93, 4.04], "longitudinal_sound_speed_km_per_s": 6.89, "transverse_sound_speed_km_per_s": 4.2, "mean_sound_speed_km_per_s": 4.64, "debye_temperature_K": 596, "minimum_lattice_thermal_conductivity_W_per_m_K": 1.6}, "measured": ["Measured: density 2.923 g/cm³ (monoclinic, experimental density).", "Measured: density 2.927 g/cm³ (monoclinic, calculated from X-ray cell)."], "structure": {"cell": {"a": 7.336, "b": 9.673, "c": 8.065, "beta": 106.99}, "sites": [["K", "4e", 0.1785, 0.1807, 0.0561], ["Al", "4e", 0.2369, 0.5998, 0.2607], ["P", "4e", 0.1291, 0.5961, 0.8326], ["P", "4e", 0.4373, 0.6328, 0.6897], ["O", "4e", 0.0169, 0.5034, 0.2766], ["O", "4e", 0.0866, 0.74, 0.7552], ["O", "4e", 0.1482, 0.5915, 0.0216], ["O", "4e", 0.3211, 0.6048, 0.5052], ["O", "4e", 0.3305, 0.5489, 0.8084], ["O", "4e", 0.3635, 0.0725, 0.7639], ["O", "4e", 0.4448, 0.7163, 0.2458]], "relaxed_in": "r²SCAN", "starting_structure": "a measured one from the Crystallography Open Database"}, "ground_state": {"method": "r²SCAN", "program": "dft", "energy_above_hull_meV_per_atom": 0, "magnetic_order": "none"}, "run_times": {"this_property": ["r²SCAN relaxation in a fixed cell for the elastic constants, 9 runs (44 atoms, 45 k-points): from 27 s (2 steps) to 1.8 min (6 steps) on 16 vCPUs (Intel Xeon), summing to 10 min."]}}